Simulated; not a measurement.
{"material": "amorphous SiO₂/largely crystalline HfO₂ with an oxide layer of 75% Mg and 25% Zr", "family": "dipole layers between amorphous silica and largely crystalline hafnia", "design": {"dopant": "Zr", "codopant": "Mg", "share": 75}, "added_cations_1e14_per_cm2": {"Mg": 5.44, "Zr": 1.81}, "method": "Learned potentials made this structure. NEP89 quenched the two films, and PET-MAD relaxed them, and then, with every mass set to 25 u, melted the middle of the stack at 5000 K, held it at 3200 K for 4.5 ps, cooled it to 1400 K in 9 ps and then to 100 K, and relaxed it. r²SCAN at 500 eV (PAW, Γ point, dipole correction) then relaxed it for up to 12 steps, towards 0.12 eV/Å. Atoms tagged 0 stayed where the potentials put them, and those tagged 2 moved as one body. The undoped stacks' and crystalline oxides' values were calculated beforehand in the DFT code, with the same PAW files. A threshold shift is the vacuum step of a blank, which is the same stack with a layer of HfO₂, less this stack's.", "check_against_measurements": "This method missed its check: for six elements, differences between mean shifts were 0.32 V off, where 0.25 was allowed and predicting no change gives 0.44. That supports a large change's direction, and not its size. The other quantities are unchecked. No measured shift was compared for Zr.", "limits": "There is no silicon channel, gate metal or fixed charge, and the layer was put at the interface by hand. The potentials have no explicit long-range electrostatics. PET-MAD's energies favour large dipoles more than r²SCAN's do, so it probably exaggerates differences between layers. The slab's free faces can set its gap. The melt's height is fixed by an assumed volume for each oxide, which the added thickness mostly repeats.", "note": "This is one small glass. Its step scatters from glass to glass by 0.6 to 1.2 V, depending on the layer, so only the mean of many is a prediction. A state's shares are as the DFT code divides it among the atoms, and another division would give other shares.", "zero_of_the_shifts": "The blank only adds HfO₂ to HfO₂, which should shift nothing, yet its vacuum step lies 0.26 ± 0.05 V from that of the stack with no layer, for an unknown cause. So the zero of these shifts is unsure by about that much, and those from the blank were mostly more negative than the measured ones. This layer's mean shift is negative from the blank and positive from the stack with no layer, so the calculation doesn't show which way it moves a threshold.", "threshold_shift_of_all_cells_V": {"mean": -0.155, "standard_error": 0.074, "cells": 128, "mean_from_the_stack_with_no_layer": 0.11}, "r2SCAN": {"vacuum_step_hafnia_less_silica_eV": -0.448, "slab_gap_eV": 4.178, "highest_filled_state_shares": {"O": 0.94, "Si": 0.0, "Hf": 0.03, "Mg": 0.03, "Zr": 0.0}, "lowest_empty_state_shares": {"O": 0.42, "Si": 0.06, "Hf": 0.09, "Mg": 0.03, "Zr": 0.41}, "threshold_shift_V": -1.406, "largest_force_left_eV_per_angstrom": 0.112, "dopants": {"Mg": {"effective_coordination_number": 5.02, "oxygen_bond_angstrom": 2.107, "share_of_its_oxygens_on_Si": 0.64, "share_of_its_oxygens_on_Hf": 0.5}, "Zr": {"effective_coordination_number": 5.42, "oxygen_bond_angstrom": 2.107, "share_of_its_oxygens_on_Si": 0.27, "share_of_its_oxygens_on_Hf": 0.73}}, "Si_O_Si_bridges": 41, "oxygens_on_one_Si": 14, "O_O_bonds": 0}, "structure_from_the_learned_potentials": {"cell_angstrom": [10.5, 10.5, 28.0], "elements": "O O O O O O O O O O Si O O Si O Si O Si Si Si O O Si O Si Si O O O O O O O O O Si Si Si Si O O O O Si Si Si Si O O O O O O Si O Si Si Si O Si Si O O O Si O O O O O O O Hf O O Hf O O O Hf Hf O Hf O Hf Hf Hf Hf O Hf O O Hf O O O Hf Hf Hf O O O O O O O O O O O O Hf Hf O Hf Hf O O O Hf O O Hf O O O O O Hf O O O O O O Hf O O Hf O O O O Hf O Mg O Zr O Zr Mg O Mg Mg O Mg Mg O O O O O", "tags": "000000101001100110010111001110000001011111110011010100101011101010111111111211222211112211212122112222211112221211221211111121212122122122112222111111111111111111", "positions_angstrom": [[5.554, 1.892, 6.129], [6.562, 4.452, 5.62], [10.26, 9.547, 7.566], [0.335, 1.472, 8.685], [4.855, 10.169, 7.493], [3.696, 0.195, 5.152], [9.676, 5.137, 12.842], [0.95, 10.071, 5.239], [1.62, 8.176, 11.962], [6.982, 8.707, 7.594], [5.445, 3.518, 6.423], [6.06, 9.942, 13.89], [7.655, 1.307, 10.2], [2.313, 3.588, 6.056], [0.058, 5.784, 7.831], [4.17, 7.389, 9.992], [5.595, 5.218, 12.397], [0.138, 5.9, 6.217], [1.889, 1.726, 8.288], [4.963, 9.578, 15.051], [4.656, 7.613, 8.398], [1.257, 7.441, 9.404], [0.854, 8.17, 13.394], [7.583, 3.745, 9.916], [2.177, 0.62, 5.612], [10.296, 10.442, 8.894], [7.65, 6.803, 12.033], [3.792, 0.986, 11.998], [10.235, 9.357, 16.168], [8.821, 9.131, 5.535], [3.919, 3.954, 5.965], [5.776, 3.847, 8.013], [0.394, 7.495, 5.867], [2.238, 0.575, 7.221], [6.264, 9.827, 5.353], [7.594, 10.224, 10.35], [7.304, 8.705, 5.98], [3.79, 2.07, 10.756], [0.386, 6.073, 9.406], [10.032, 6.911, 17.162], [8.92, 9.868, 9.538], [6.297, 5.86, 9.839], [3.313, 8.772, 10.214], [2.494, 4.932, 11.119], [7.601, 5.665, 6.063], [6.919, 4.729, 8.817], [10.436, 0.014, 14.999], [3.547, 10.165, 14.544], [7.612, 5.646, 7.685], [3.468, 6.003, 10.329], [9.173, 5.46, 5.616], [8.935, 0.315, 14.425], [2.057, 3.175, 7.604], [10.387, 9.056, 6.023], [0.908, 9.94, 10.0], [5.102, 0.3, 6.009], [6.238, 6.248, 11.428], [5.566, 8.991, 8.359], [1.224, 4.856, 10.079], [1.698, 8.622, 10.419], [6.823, 2.552, 10.769], [7.103, 7.134, 5.526], [5.272, 7.629, 11.24], [1.957, 2.213, 5.19], [9.242, 6.435, 12.034], [1.336, 4.87, 5.706], [6.102, 9.662, 9.772], [9.785, 7.769, 12.907], [3.223, 3.501, 11.222], [9.646, 6.38, 10.439], [2.882, 1.55, 9.532], [7.457, 9.753, 11.863], [4.991, 3.416, 16.388], [6.498, 2.267, 17.323], [6.435, 7.428, 17.428], [1.256, 7.25, 21.315], [4.822, 5.078, 15.2], [2.747, 9.562, 17.536], [8.256, 5.884, 22.791], [10.006, 4.585, 22.42], [4.759, 2.001, 21.318], [4.759, 5.881, 22.787], [10.018, 5.668, 18.754], [8.168, 1.639, 19.325], [0.752, 4.396, 13.901], [8.414, 8.214, 17.073], [6.504, 9.834, 22.417], [6.509, 4.588, 22.418], [2.059, 5.347, 12.605], [6.447, 0.709, 18.618], [6.505, 8.361, 21.025], [6.865, 4.965, 16.719], [1.255, 1.999, 21.319], [1.301, 6.969, 19.171], [1.255, 8.69, 22.84], [8.254, 0.632, 22.795], [4.55, 8.42, 17.614], [9.822, 0.62, 18.709], [10.004, 9.835, 22.418], [3.007, 3.11, 21.034], [10.006, 3.111, 21.032], [8.253, 8.69, 22.837], [4.76, 3.441, 22.845], [5.432, 10.066, 16.544], [2.012, 4.382, 15.546], [4.678, 6.956, 19.185], [1.229, 4.473, 18.317], [4.753, 0.632, 22.79], [10.006, 8.361, 21.028], [3.006, 8.362, 21.028], [6.988, 3.004, 15.002], [8.256, 7.249, 21.313], [2.986, 5.62, 18.717], [0.224, 9.353, 18.677], [4.755, 7.249, 21.313], [3.007, 4.585, 22.42], [1.269, 1.556, 19.018], [1.257, 5.88, 22.788], [4.704, 7.961, 15.372], [6.577, 5.745, 18.587], [4.864, 9.84, 18.975], [8.487, 4.44, 18.466], [1.151, 8.268, 17.393], [4.322, 2.52, 14.556], [8.257, 3.442, 22.845], [0.754, 9.753, 13.785], [10.004, 5.832, 20.833], [3.167, 2.26, 17.11], [8.256, 1.998, 21.32], [4.76, 1.844, 19.251], [1.256, 3.439, 22.848], [2.999, 0.583, 20.834], [8.285, 6.984, 19.103], [3.006, 5.834, 20.834], [10.002, 0.583, 20.835], [3.164, 0.789, 18.634], [4.756, 8.689, 22.841], [6.503, 0.583, 20.834], [8.227, 3.378, 16.586], [8.063, 9.984, 17.976], [1.253, 0.63, 22.792], [6.508, 5.833, 20.83], [6.509, 3.112, 21.031], [3.005, 9.836, 22.418], [1.045, 1.16, 15.45], [6.211, 6.542, 15.513], [9.972, 3.894, 15.594], [1.142, 2.948, 16.782], [7.774, 7.864, 15.251], [2.841, 1.427, 13.889], [5.367, 9.663, 11.948], [5.3, 2.311, 10.253], [5.709, 3.786, 13.606], [8.06, 8.998, 13.635], [2.937, 6.924, 17.158], [3.117, 6.199, 15.189], [7.339, 1.37, 13.887], [6.821, 2.545, 12.373], [4.646, 4.599, 18.13], [1.336, 2.661, 13.286], [9.76, 2.036, 17.262], [1.476, 7.253, 14.557]]}, "structure_after_r2SCAN": {"cell_angstrom": [10.5, 10.5, 28.0], "elements": "O O O O O O O O O O Si O O Si O Si O Si Si Si O O Si O Si Si O O O O O O O O O Si Si Si Si O O O O Si Si Si Si O O O O O O Si O Si Si Si O Si Si O O O Si O O O O O O O Hf O O Hf O O O Hf Hf O Hf O Hf Hf Hf Hf O Hf O O Hf O O O Hf Hf Hf O O O O O O O O O O O O Hf Hf O Hf Hf O O O Hf O O Hf O O O O O Hf O O O O O O Hf O O Hf O O O O Hf O Mg O Zr O Zr Mg O Mg Mg O Mg Mg O O O O O", "tags": "000000101001100110010111001110000001011111110011010100101011101010111111111211222211112211212122112222211112221211221211111121212122122122112222111111111111111111", "positions_angstrom": [[5.554, 1.892, 6.129], [6.562, 4.452, 5.62], [10.26, 9.547, 7.566], [0.335, 1.472, 8.685], [4.855, 10.169, 7.493], [3.696, 0.195, 5.152], [9.575, 5.118, 12.56], [0.95, 10.071, 5.239], [1.619, 7.958, 11.798], [6.982, 8.707, 7.594], [5.445, 3.518, 6.423], [5.931, 9.748, 13.635], [7.582, 1.286, 9.729], [2.313, 3.588, 6.056], [0.058, 5.784, 7.831], [4.195, 7.374, 9.997], [5.922, 5.453, 12.702], [0.138, 5.9, 6.217], [1.889, 1.726, 8.288], [4.735, 9.342, 14.655], [4.656, 7.613, 8.398], [1.453, 7.406, 9.237], [0.826, 8.201, 13.196], [7.694, 3.719, 9.777], [2.177, 0.62, 5.612], [10.296, 10.442, 8.894], [7.728, 7.042, 11.751], [3.879, 0.925, 11.769], [10.083, 9.082, 15.46], [8.821, 9.131, 5.535], [3.919, 3.954, 5.965], [5.776, 3.847, 8.013], [0.394, 7.495, 5.867], [2.238, 0.575, 7.221], [6.264, 9.827, 5.353], [7.58, 10.273, 10.245], [7.304, 8.705, 5.98], [3.856, 2.094, 10.65], [0.506, 6.084, 9.351], [9.755, 6.461, 16.54], [8.976, 9.821, 9.613], [6.237, 5.731, 9.927], [3.38, 8.794, 10.236], [2.53, 4.907, 11.17], [7.601, 5.665, 6.063], [6.919, 4.729, 8.817], [10.258, -0.104, 14.524], [3.377, 9.84, 13.919], [7.612, 5.646, 7.685], [3.502, 6.014, 10.436], [9.173, 5.46, 5.616], [8.782, 0.247, 14.026], [2.057, 3.175, 7.604], [10.387, 9.056, 6.023], [0.96, 9.896, 9.935], [5.102, 0.3, 6.009], [6.308, 6.329, 11.453], [5.566, 8.991, 8.359], [1.292, 4.857, 10.091], [1.756, 8.578, 10.317], [6.813, 2.498, 10.444], [7.103, 7.134, 5.526], [5.291, 7.628, 11.224], [1.957, 2.213, 5.19], [9.269, 6.501, 11.856], [1.336, 4.87, 5.706], [6.098, 9.61, 9.768], [9.784, 7.767, 12.774], [3.427, 3.546, 11.245], [9.761, 6.502, 10.3], [2.817, 1.608, 9.548], [7.406, 10.1, 11.803], [4.672, 3.072, 15.981], [6.189, 1.969, 16.888], [6.13, 7.133, 16.988], [0.918, 6.872, 20.773], [4.49, 4.736, 14.804], [2.352, 9.16, 17.066], [7.917, 5.506, 22.249], [9.668, 4.207, 21.878], [4.42, 1.623, 20.776], [4.42, 5.504, 22.245], [9.72, 5.342, 18.215], [7.834, 1.244, 18.786], [0.432, 3.978, 13.577], [8.16, 7.869, 16.7], [6.166, 9.456, 21.875], [6.17, 4.21, 21.876], [2.036, 5.207, 12.674], [6.081, 0.341, 18.089], [6.166, 7.983, 20.483], [6.602, 4.67, 16.213], [0.917, 1.621, 20.777], [0.989, 6.632, 18.613], [0.916, 8.312, 22.298], [7.916, 0.254, 22.252], [4.222, 8.045, 17.121], [9.444, 0.177, 18.174], [9.666, 9.458, 21.876], [2.669, 2.733, 20.492], [9.668, 2.733, 20.49], [7.915, 8.313, 22.295], [4.421, 3.063, 22.302], [4.974, 9.905, 16.169], [1.661, 4.055, 15.172], [4.325, 6.603, 18.666], [0.913, 4.1, 17.915], [4.414, 0.254, 22.248], [9.668, 7.983, 20.486], [2.668, 7.984, 20.486], [6.681, 2.677, 14.582], [7.917, 6.871, 20.771], [2.655, 5.282, 18.203], [-0.473, 8.788, 17.862], [4.417, 6.872, 20.771], [2.669, 4.207, 21.878], [0.919, 1.119, 18.452], [0.918, 5.502, 22.246], [4.525, 7.731, 14.95], [6.236, 5.416, 18.049], [4.496, 9.445, 18.517], [8.211, 4.081, 17.965], [0.856, 7.832, 16.631], [4.025, 2.243, 14.176], [7.919, 3.064, 22.302], [0.712, 9.831, 13.27], [9.665, 5.454, 20.29], [2.844, 1.927, 16.661], [7.918, 1.621, 20.778], [4.414, 1.473, 18.719], [0.917, 3.061, 22.305], [2.66, 0.205, 20.291], [8.003, 6.634, 18.57], [2.668, 5.456, 20.292], [9.663, 0.205, 20.292], [2.846, 0.374, 18.119], [4.417, 8.312, 22.299], [6.165, 0.206, 20.292], [7.902, 3.006, 16.154], [7.652, 9.693, 17.353], [0.915, 0.253, 22.25], [6.169, 5.456, 20.288], [6.17, 2.734, 20.488], [2.666, 9.459, 21.876], [0.878, 0.981, 15.048], [5.976, 6.213, 14.856], [9.665, 3.458, 15.111], [0.822, 2.584, 16.464], [7.55, 7.588, 14.852], [2.557, 1.158, 13.565], [5.106, 9.74, 11.772], [5.278, 2.306, 9.94], [5.481, 3.62, 13.274], [7.891, 8.87, 13.402], [2.659, 6.534, 16.619], [2.798, 5.774, 14.645], [7.147, 1.12, 13.389], [6.72, 2.509, 12.026], [4.349, 4.259, 17.68], [1.134, 2.386, 12.732], [9.451, 1.624, 16.767], [1.404, 7.389, 14.46]]}, "run_times": ["melt and quench of 2 cells with the learned potential PET-MAD, 64 runs (162 atoms): 2,016 to 4,498 s each on 4 vCPUs (AMD EPYC, Intel Xeon).", "r²SCAN relaxation, 128 runs (162 atoms): 100 to 1,011 s each on 16 vCPUs (AMD EPYC, Intel Xeon).", "HSE06 single point, 4 runs (162 atoms): 415 to 846 s each on 16 vCPUs (AMD EPYC, Intel Xeon)."]}